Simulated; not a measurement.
{"formula": "Ho3Rh9Sn3Si2", "space_group": "P-62m", "property": "optical response and colour of a metal", "method": {"name": "r²SCAN", "program": "our DFT code", "known_error": "In our tests on 21 metals, its reflectance near 633 nm missed the measured one by 4 percentage points in the median, but by 19 to 28 in copper, TiN and AuAl₂, and in an earlier test by 38 in VN."}, "notes": ["The spectrum is that of independent particles, without local fields or spin–orbit coupling. The free electrons' damping isn't calculated, but taken as 0.1 eV. The transitions between bands are smeared by 0.1 eV, and their lifetimes, which would smooth peaks and dips, are left out.", "A reflectance is a flat surface's at normal incidence, and the colour is that of its mirror reflection in daylight. They and ε are means over polarisations. The film is free-standing and has that mean ε, and the sunlight is AM1.5G. The sphere is far smaller than the wavelength, and a value for a range is a mean over photon energy.", "The 4f electrons of Ho are held in the core, so every transition from or to them is missing.", "The lowest plasmon is taken as the first energy at which ε₁ rises through zero with an ε₂ under 2, or under 5 if that zero is sharp. The strongest peak of energy loss can lie far higher. Over 8 eV ε₁ often grazes zero, so the plasmon can be many eV wide, and another zero could have counted. Its energy hasn't been tested against measurement.", "The remaining notes are on the crystal's structure and ground state.", "Ho is calculated as trivalent, with its 4f electrons held in the core, so their moment and levels are left out. Its PAW file is pslibrary's, regenerated with an added f projector that was set by agreement with VASP.", "The ground state's values with spin–orbit coupling are our DFT code's without it, plus the changes that VASP finds in r²SCAN, since our DFT code can't add it with our PAW files that hold 4f electrons in the core."], "structure": {"cell": {"a": 9.721, "c": 3.476}, "sites": [["Ho", "3f", 0.3991, 0, 0], ["Rh", "3g", 0.1651, 0, 0.5], ["Rh", "6k", 0.1843, 0.7015, 0.5], ["Sn", "3f", 0.7598, 0, 0], ["Si", "2c", "1/3", "2/3", 0]], "relaxed_in": "r²SCAN", "starting_structure": "a calculated one from the Materials Project"}, "values": {"unscreened_plasma_energy_of_free_electrons_eV": 2.44, "least_unscreened_plasma_energy_over_polarisations_eV": 1.38, "polarisation_of_plasmon_and_onset": "along c", "lowest_plasmon_eV": 17.92, "interband_onset_eV": null, "reflectance_percent": {"450 nm": 48, "550 nm": 54, "633 nm": 54, "650 nm": 54}, "permittivity_at_633_nm": {"ε1": 1.1, "ε2": 21}, "interband_ε2": {"0.5 eV": 55, "0.75 eV": 38, "1 eV": 45, "1.25 eV": 37, "1.5 eV": 25, "2 eV": 20, "3 eV": 11, "5 eV": 10}, "colour_CIELAB": {"L*": 78, "a*": -1, "b*": 5, "C*": 6}, "sunlight_absorbed_by_an_opaque_piece_percent": 44, "daylight_through_a_10_nm_film_percent": 25, "width_of_hyperbolic_range_eV": 0.0, "absorption_of_a_small_sphere_in_water_um2_per_um3": {"400 to 700 nm": 16, "700 to 1350 nm": 4.5}, "mean_interband_ε2_from_800_to_2500_nm": 39}, "ground_state": {"method": "r²SCAN", "program": "our DFT code", "energy_above_hull_meV_per_atom": 0, "magnetic_order_without_4f_moments": "none"}, "notes_on_the_results": {"notes": ["The free electrons' plasma energy is 2.44 eV (1.4 across c and 3.7 along c). The plasmon is given for light polarised along c, where the crystal conducts best. That polarisation's ε₁ first rises through zero at 0.67 eV, but with an ε₂ of 50 that is too damped to count as a plasmon. The lowest zero that is sharp, or has little loss, is the plasmon at 17.92 eV.", "For light polarised along c, the ε₂ of the transitions between bands is already over 1 at 0.3 eV, the lowest energy that is looked at, so no onset is given. A clear window, in which it stays under 1 just above the plasmon, is looked for only where the plasmon lies under 5 eV.", "At 633 nm, by axis, ε is 4.9 + 20i across c and −6.5 + 21i along c. Depending on the polarisation, it reflects 50% across c and 61% along c, a contrast of 11 points.", "The absorption of a small sphere of it in water has no strong, clear peak between 0.5 and 5 eV, but rises to 43 μm² per μm³ by 5 eV. The sphere's plasmon needs ε₁ near −3.5 and a small ε₂.", "From 1.14 eV to 3.11 eV, ε₁ is negative for one polarisation and positive for another, and that is the widest of several such stretches. But to count as hyperbolic it has to be larger in size than ε₂ in both, and no such range is 0.05 eV wide. Within that stretch it comes nearest at 1.80 eV, where ε is 5.4 + 21i across c and −7.2 + 23i along c."]}, "run_times": {"this_property": ["Our DFT code, r²SCAN single point with independent-particle optics (17 atoms, 325 k-points, 265 bands, k·p interpolation between the k-points): 5.1 min on 4 vCPUs (AMD EPYC)."]}}